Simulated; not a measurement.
{"formula": "C5H5N5O", "space_group": "P2_1/c", "property": "Bader charges", "method": {"name": "r²SCAN+rVV10, with Bader's analysis of the density", "program": "our DFT code", "known_error": "In our tests on over 100 crystals, our DFT code's and VASP's mean charges of an element differed by 0.01 e in the median, and by about 0.3 e at most, in perchlorates, where our DFT code's match a calculation with all the electrons."}, "notes": ["Sites are numbered by element in the order of the structure's list, and are given only where an element's atoms differ by 0.05 e or more.", "A Bader charge is not an oxidation state: in a salt it's usually smaller, and in an alloy it also counts how the atoms share the space.", "Our own script averages the atoms' charges, and gives any maximum of the density on a bond between two like atoms of a non-metal or metalloid to those atoms.", "The remaining notes are on the crystal's structure and ground state.", "In a crystal of molecules, the gap in r²SCAN+rVV10 was typically 35 to 45% narrower than by G₀W₀ in our tests."], "structure": {"cell": {"a": 3.489, "b": 9.656, "c": 16.269, "beta": 97.06}, "sites": [["C", "4e", 0.0621, 0.1658, 0.2521], ["C", "4e", 0.2101, 0.2168, 0.6406], ["C", "4e", 0.251, 0.0316, 0.1361], ["C", "4e", 0.2881, 0.1618, 0.0993], ["C", "4e", 0.3604, 0.1585, 0.5223], ["H", "4e", 0.07, 0.5501, 0.7423], ["H", "4e", 0.1175, 0.5668, 0.1466], ["H", "4e", 0.1389, 0.7488, 0.1483], ["H", "4e", 0.4201, 0.0996, 0.4688], ["H", "4e", 0.4717, 0.1425, 0.9769], ["O", "4e", 0.3087, 0.5849, 0.6065], ["N", "4e", 0.0458, 0.6587, 0.172], ["N", "4e", 0.1, 0.2115, 0.7171], ["N", "4e", 0.1343, 0.0431, 0.2142], ["N", "4e", 0.2578, 0.1046, 0.5917], ["N", "4e", 0.3826, 0.2027, 0.0234]], "relaxed_in": "r²SCAN+rVV10", "starting_structure": "a measured one from the Crystallography Open Database"}, "values": {"mean_charges_e": {"C": 1.14, "H": 0.44, "O": -1.26, "N": -1.33}, "charges_of_unlike_sites_e": {"C1": 1.7, "C2": 1.05, "C3": 1.42, "C4": 0.42, "C5": 1.09, "H1": 0.53, "H2": 0.5, "H3": 0.5, "H4": 0.14, "H5": 0.55, "N1": -1.34, "N2": -1.33, "N3": -1.33, "N4": -1.27, "N5": -1.36}, "mean_basin_volumes_Å3": {"C": 6.4, "H": 3.0, "O": 17.1, "N": 14.4}}, "ground_state": {"method": "r²SCAN+rVV10", "program": "our DFT code", "energy_above_hull_meV_per_atom": 75, "magnetic_order": "none"}, "run_times": {"this_property": ["Our DFT code, r²SCAN+rVV10 single point with Bader charges (64 atoms, 72 k-points): 43 s on 16 vCPUs (Intel Xeon)."]}}